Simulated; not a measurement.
{"formula": "Ni2Zn", "space_group": "P2/m", "property": "magnetocrystalline anisotropy and orbital moments", "method": {"name": "r²SCAN with spin–orbit coupling, in the projected form, by second variation, summed by tetrahedra, without the spins' canting", "program": "dft", "known_error": "On 20 ferromagnetic metals in our tests, given their measured structures and orders, it had the measured easy direction for 16 and the anisotropy constant within a factor of two for 10, but another order can reverse its sign. r²SCAN has no unique form for spins that can tilt. On 60 random magnets with small cells, in the DFT code but with smearing, older PAW data and coarser k-meshes, the spin–orbit part in its multicollinear form, which we trust less, differed from the projected form's by a median of 21%, and had the other sign for 6."}, "notes": ["The anisotropy field is 2K/M, the magnetic hardness is √(K/μ₀M²), and the bound on the energy product is for a coercivity as large as that field.", "The anisotropy is for 0 K, and includes the dipolar energy. We haven't tested the orbital moments against measurements.", "An element's sites are numbered as they come in the structure.", "The remaining notes are on the crystal's structure and ground state.", "r²SCAN can give a metal moments that are too large, or that the real one lacks, and can choose the wrong order."], "caution": "The crystal's structure or ground state is in some doubt; see the notes after the results.", "structure": {"cell": {"a": 4.237, "b": 2.577, "c": 6.173, "beta": 94.77}, "sites": [["Ni", "1a", 0, 0, 0], ["Ni", "1e", 0.5, 0.5, 0], ["Ni", "2m", 0.3177, 0, 0.6712], ["Zn", "2n", 0.1845, 0.5, 0.3305]], "relaxed_in": "r²SCAN", "starting_structure": "a calculated one from the Alexandria database"}, "values": {"anisotropy_constant_MJ_per_m3": 0.081, "anisotropy_energy_meV_per_magnetic_atom": 0.017, "easy_axis": "[1 0 −0.15]", "hard_axis": "[0.42 0 1]", "direction_is_clear_of_the_k_point_error": true, "anisotropy_field_T": 0.92, "magnetic_hardness_parameter": 1.44, "bound_on_the_energy_product_kJ_per_m3": 10, "spin_magnetisation_T": 0.22, "orbital_moments_μB": {"spins along [1 0 −0.15]": {"Ni1": 0.029, "Ni2": 0.059, "Ni3": 0.013}, "spins along b": {"Ni1": 0.023, "Ni2": 0.054, "Ni3": 0.01}}}, "ground_state": {"method": "r²SCAN", "program": "dft", "energy_above_hull_meV_per_atom": 31, "magnetic_order": "ferromagnetic", "kind_of_order_is_decided_in_this_method": false}, "notes_on_the_results": {"notes": ["Spin–orbit coupling is added to the collinear state by second variation. In r²SCAN the spin moments within atomic spheres are Ni1 0.43, Ni2 0.69, Ni3 0.17 μB.", "The easiest direction is [1 0 −0.15]. Spins along b cost 0.0170 meV per magnetic atom more, and along [0.42 0 1], the hardest, 0.0397. The barrier between the first two is K = 0.081 MJ/m³, to within about 0.030 from the k-points and how they are summed.", "In meV per magnetic atom, the energy along b less that along [1 0 −0.15] is made of +0.0122 from spin–orbit coupling in second variation with smearing, +0.0054 from removing the smearing and −0.0006 from the dipolar fields between the atoms (without a sample's shape). Half the change in each element's spin–orbit energy is Ni +0.0116, Zn +0.0007. That splits what two elements cause together equally between them, and would add up to the first part if second order were exact.", "Orbital moments are means over a site's atoms, projected on orthogonalised (Löwdin) atomic orbitals, in second variation, and positive where parallel to the atom's spin.", "The dipolar part is summed over the spin density of the run without spin–orbit coupling. It leaves out each atom's field on itself, taking an atom to be all the points that lie nearest to it.", "In its projected form, r²SCAN sees the spin density only along the direction that is being tested, so a tilt of the spins away from that direction has no exchange field. Symmetry lets the spins cant when they lie along some of these directions. The projected form leaves out the energy of that canting, which can exceed the whole anisotropy, and reverse its sign.", "The finest k-mesh has 4,608 points. The directions' energies are summed on it by tetrahedra, which have no smearing but converge more slowly with the k-mesh. The density, the spin and orbital moments and the elements' shares have a Gaussian smearing of 0.1 eV. The PAW data and the cutoff, of 528 eV, are the defaults of the DFT code.", "The remaining notes are on the crystal's structure and ground state.", "The magnetic order is undecided, since the lowest states are too close to rank with confidence."]}, "run_times": {"this_property": ["r²SCAN single point (6 atoms, 576 k-points, spin-polarised): 20 s on 4 vCPUs (Intel Xeon).", "NumPy and SciPy, dipolar sum over the spin density: 2 s on 4 vCPUs (Intel Xeon).", "r²SCAN single point with force-theorem magnetic anisotropy, continued from the converged state (6 atoms, 576 k-points, 4,608-point k-mesh for the non-self-consistent bands, spin-polarised): 3.0 min on 4 vCPUs (Intel Xeon).", "Together these used 13 vCPU-minutes."]}}